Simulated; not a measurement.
{"formula": "Sr3P2S8", "space_group": "R-3c", "property": "lattice thermal conductivity", "of": {"temperature_K": 300}, "method": {"name": "the phonons' Boltzmann equation with three-phonon, four-phonon and isotope scattering, and wave-like tunnelling between branches, on forces from r²SCAN+rVV10", "program": "The DFT code, phono3py 4.13 and FourPhonon 1.3, with our own scripts for the force constants", "known_error": "In our test of r²SCAN near 300 K on 7 crystals with such strongly damped phonons, it was typically a factor of 1.4 from the measured value, and mostly too low."}, "notes": ["The crystal is taken as perfectly ordered, and any mixing of its elements on one kind of site, as in a solid solution, would usually lower the conductivity, and greatly if their masses differ widely.", "The conductivity is a mean over directions, for the perfect lattice as it is at 0 K, whether or not that survives to this temperature.", "The force constants were fitted to the forces in 54 randomly displaced supercells, with Born charges found by perturbation theory with r²SCAN.", "The strongest bonds set the cubic forces' share, which says little of a loosely held atom.", "The carriers' medians are weighted by the heat that each mode carries, and that of the free path needn't be the product of the other two. These medians follow whichever modes still carry the heat, so more scattering can raise them.", "Branches are counted from the lowest at each wavevector.", "The phonons' mesh has 225 wavevectors, and a listed mode's share of the heat is that of all its equivalent wavevectors together. The modes nearest Γ also stand for the longer waves that the mesh misses, so their shares, and those of the lowest frequencies, depend on the mesh. The four-phonon rates are sampled at random, so the lifetime and share of a mode that is scattered mostly that way can be far off.", "Tunnelling between branches is in the conductivity, and is left out of the shares of the heat and of the medians.", "An element's sites are numbered in the order in which the structure lists them.", "Wavevectors q are in the reciprocal axes of the conventional cell.", "The remaining notes are on the crystal's structure and ground state.", "The gap in r²SCAN+rVV10 is typically 20 to 30% too narrow, by our tests."], "caution": "Some of these results are doubtful; see the notes after them.", "values": {"conductivity_W_per_m_K": 0.74, "conductivity_by_axis_W_per_m_K": {"a": 0.62, "b": 0.62, "c": 0.97}, "isotopically_pure_conductivity_W_per_m_K": 0.74, "conductivity_in_100_nm_grains_W_per_m_K": 0.66, "conductivity_by_axis_within_one_100_nm_grain_W_per_m_K": {"a": 0.58, "b": 0.58, "c": 0.82}, "frequency_below_which_heat_is_carried_in_100_nm_grains_cm-1": {"50%": 39, "90%": 137}, "percent_of_heat_by_the_lowest_three_branches_in_100_nm_grains": 54, "lattice_thermal_diffusivity_mm2_per_s": 0.53, "isochoric_heat_capacity_MJ_per_m3_K": 1.4, "heat_carriers": {"median_free_path_nm": 7.6, "median_speed_km_per_s": 1.9, "median_lifetime_ps": 3.3, "percent_of_heat_capacity_that_carries_half_the_heat": 0.83}, "frequency_below_which_heat_is_carried_cm-1": {"50%": 36, "90%": 123}, "percent_of_heat_by_frequency_cm-1": {"0 to 25": 33, "25 to 50": 31, "50 to 75": 15, "75 to 100": 7, "100 to 125": 3, "125 to 150": 2, "150 to 175": 1, "175 to 200": 1, "200 to 225": 1, "over 225": 5}, "percent_of_heat_by_branch": {"1": 16, "2": 24, "3": 20, "4": 5, "5": 6, "6": 3, "7 to 78": 27}, "modes_that_carry_the_most_heat": [{"branch": 3, "at": "q = (0, 0, 1/3)", "equivalent_wavevectors": 2, "frequency_cm-1": 19, "speed_km_per_s": 4.7, "lifetime_ps": 42, "percent_of_heat": 8.8}, {"branch": 2, "at": "q = (0, 1/5, 1/3)", "equivalent_wavevectors": 6, "frequency_cm-1": 20, "speed_km_per_s": 2.5, "lifetime_ps": 14, "percent_of_heat": 5.2}, {"branch": 3, "at": "q = (1/5, 0, 1/3)", "equivalent_wavevectors": 6, "frequency_cm-1": 36, "speed_km_per_s": 3.6, "lifetime_ps": 5.6, "percent_of_heat": 4.2}, {"branch": 1, "at": "q = (0, 1/5, 1/3)", "equivalent_wavevectors": 6, "frequency_cm-1": 19, "speed_km_per_s": 2.0, "lifetime_ps": 17, "percent_of_heat": 3.9}, {"branch": 2, "at": "q = (1/5, 0, 1/3)", "equivalent_wavevectors": 6, "frequency_cm-1": 19, "speed_km_per_s": 2.6, "lifetime_ps": 9.0, "percent_of_heat": 3.5}, {"branch": 2, "at": "q = (1/5, 0, 0)", "equivalent_wavevectors": 6, "frequency_cm-1": 16, "speed_km_per_s": 1.9, "lifetime_ps": 13, "percent_of_heat": 3.3}, {"branch": 1, "at": "q = (1/5, 0, 0)", "equivalent_wavevectors": 6, "frequency_cm-1": 13, "speed_km_per_s": 1.6, "lifetime_ps": 11, "percent_of_heat": 1.9}, {"branch": 2, "at": "q = (1/5, 0, 2/3)", "equivalent_wavevectors": 6, "frequency_cm-1": 27, "speed_km_per_s": 2.2, "lifetime_ps": 8.2, "percent_of_heat": 1.8}], "heat_capacity_weighted_anharmonic_linewidth_percent_of_frequency": 4.4, "cubic_forces_at_classical_thermal_displacements_percent_of_harmonic": 17, "four_phonon_percent_of_heat_carrying_phonons_scattering": 22, "tunnelling_percent_of_conductivity": 31}, "structure": {"cell": {"a": 9.213, "c": 27.458}, "sites": [["Sr", "18e", 0.3184, 0, 0.25], ["P", "12c", 0, 0, 0.1588], ["S", "12c", 0, 0, 0.0833], ["S", "36f", 0.0357, 0.2253, 0.683]], "relaxed_in": "r²SCAN+rVV10", "starting_structure": "a guess, made by putting other elements into another crystal's structure, and relaxing or resizing it with learned potentials"}, "ground_state": {"method": "r²SCAN+rVV10", "program": "dft", "energy_above_hull_meV_per_atom": 0, "magnetic_order": "none"}, "notes_on_the_results": {"notes": ["The conductivity would be 26% higher without four-phonon scattering, and unchanged in the relaxation-time approximation.", "Our own correction for the longest sound waves, which phono3py's mesh samples poorly, gives 7% of the conductivity.", "The grains' walls are taken to scatter every phonon. The conductivity in grains includes 0.23 W/(m K) of tunnelling, which was calculated again with the walls' scattering added to the modes' widths. The values by axis within one grain include tunnelling.", "Tunnelling isn't calculated again for the mean values without four-phonon scattering and with one isotope of each element, but is held at 0.23 W/(m K).", "By the fitted force constants, the lowest optical mode at Γ is 47 cm⁻¹, moving the atoms mostly perpendicular to c, with 46% of its kinetic energy on S (42% on S2), 42% on Sr and 12% on P; and the lowest mode of the waves that double the cell, at q = (0, 0, 3/2), is 29 cm⁻¹, moving the atoms mostly perpendicular to c, with 45% of its kinetic energy on S (36% on S2), 44% on Sr and 11% on P. Under 40 cm⁻¹ the fit can be off by tens of cm⁻¹, and can hide a weak instability. A mode can be low because its atoms are heavy, so these shares needn't show which atom is held most loosely.", "At 300 K its phonons are strongly damped. Heat then also shifts their frequencies, which is left out, and can change the value by a third or more.", "A separate calculation of its harmonic spectrum, by frozen waves, found no imaginary mode at its own wavevectors.", "The remaining notes are on the crystal's structure and ground state.", "An estimate puts this formula's other structure higher. It rests on a stored DFT result in the DFT code's r²SCAN, shifted by a fit to the scale of the DFT code's r²SCAN+rVV10. Only the shift depends on a structure that a learned potential relaxed."]}, "run_times": {"this_property": ["Drawing of randomly displaced supercells: 2 s on 4 vCPUs (AMD EPYC).", "r²SCAN+rVV10 single point, 58 runs: from 10 s (78 atoms, 4 k-points) to 57 s (130 atoms, 2×2×2 k-mesh) on 16 vCPUs (AMD EPYC), summing to 19 min.", "r²SCAN DFPT permittivity and Born charges with their ground state (26 atoms, 16 k-points, further k-points of its own for the field's response): 20 s on 16 vCPUs (AMD EPYC).", "phono3py and FourPhonon, phonon Boltzmann transport with three-phonon scattering and randomly sampled four-phonon processes, after a fit of force constants to given forces (26 atoms, 225 three-phonon q-points): 4.3 min on 16 vCPUs (Intel Xeon).", "Together these used 6.4 vCPU-hours."]}}